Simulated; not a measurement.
{"formula": "TlIrH2Cl8", "space_group": "P-1", "property": "Mössbauer parameters", "of": {"nucleus": "193Ir"}, "method": {"name": "r²SCAN+rVV10", "program": "dft", "known_error": "These runs use's own PAW data, which differ from the ground state's."}, "notes": ["Spin–orbit coupling is left out, which can move the gradients at and beside Tl and Ir. In our tests it moved some heavy elements' by next to nothing, and Bi's in Bi₂Se₃ by over half.", "The remaining notes are on the crystal's structure and ground state.", "In our tests on compounds of Rh, Ir, Pd, Pt or Au with oxygen or a halogen, the gap in r²SCAN+rVV10 was typically 30 to 50% narrower than HSE06's, which may itself be too wide."], "structure": {"cell": {"a": 5.939, "b": 6.256, "c": 7.32, "alpha": 88.79, "beta": 89.17, "gamma": 87.13}, "sites": [["Tl", "1a", 0, 0, 0], ["Ir", "1b", 0, 0, 0.5], ["H", "2i", 0.2591, 0.3151, 0.2384], ["Cl", "2i", 0.211, 0.8173, 0.2764], ["Cl", "2i", 0.2347, 0.8493, 0.7253], ["Cl", "2i", 0.2363, 0.2906, 0.4695], ["Cl", "2i", 0.2774, 0.3303, 0.0395]], "relaxed_in": "r²SCAN+rVV10", "starting_structure": "a calculated one from the Alexandria database"}, "values": {"sites": {"Ir": {"isomer_shift_mm_per_s": -1.67, "quadrupole_splitting_mm_per_s": -2.39, "Vzz_1e21_V_per_m2": -15.5, "asymmetry": 0.06, "Vzz_axis": "towards a neighbouring Cl"}}}, "ground_state": {"method": "r²SCAN+rVV10", "program": "dft", "energy_above_hull_meV_per_atom": 41, "magnetic_order": "none"}, "notes_on_the_results": {"notes": ["The parameters are for atoms at rest. Velocities are for the γ ray of 73 keV. The splitting has the sign of eQVzz, for the ground level's tabulated quadrupole moment Q of +751 mb (Stone, IAEA, INDC(NDS)-0833, 2021).", "By Löwdin's projections in the DFT code, Ir's d orbitals hold 7.61 electrons, and dxy + dx²−y² − (dxz + dyz)/2 − dz² is −0.16, with z along the axis of Vzz. These counts move charge from anions to cations, so they compare only between sites with like neighbours, and to about 0.03 electron. A positive imbalance makes Vzz more positive, but uneven p orbitals, which aren't counted, often outweigh it.", "The isomer shift is against Ir metal, from the density at the nucleus by a straight line that is fitted to the measured shifts of 7 sites. So few sites make the known error itself unsure, and five of them are complex ions, which we calculated in salts of our own choice."]}, "run_times": {"this_property": ["r²SCAN+rVV10 single point with electric field gradients (12 atoms, 144 k-points): 22 s on 4 vCPUs (Intel Xeon).", "r²SCAN+rVV10 single point (12 atoms, 144 k-points): 24 s on 16 vCPUs (Intel Xeon).", "Together these used 7.9 vCPU-minutes."]}}